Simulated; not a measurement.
{"formula": "Fe2Pt5Al", "space_group": "Pbam", "property": "electric field gradients and quadrupole couplings", "method": {"name": "r²SCAN", "program": "dft", "known_error": "These runs use the DFT code's usual PAW data, as the ground state did."}, "notes": ["The gradients are for atoms at rest. Vzz is the tensor's principal value of largest size. A coupling is the size of eQVzz/h, for the isotope's tabulated quadrupole moment Q (Stone, IAEA, INDC(NDS)-0833, 2021). A site's number counts its element's sites in the structure's order.", "Spin–orbit coupling is left out, which can move the gradients at and beside Pt. In our tests it moved some heavy elements' by next to nothing, and Bi's in Bi₂Se₃ by over half.", "The gradients are those of the magnetic state, whose order, uneven filling of the orbitals or slight distortion can give a site a gradient or an asymmetry that the structure's symmetry forbids. Where it makes a site's atoms differ, the largest is given. An NQR line leaves out the hyperfine field of that order, which would split it.", "The remaining notes are on the crystal's structure and ground state.", "r²SCAN puts the magnetic metals Cr, Fe and Co too low in energy beside many of their compounds, so one that has been made can seem unstable, most of all where that element is among its competing phases.", "A non-collinear magnetic order, of which none was calculated, may be lower.", "r²SCAN can give a metal moments that are too large, or that the real one lacks, and can choose the wrong order."], "caution": "Some of these results are doubtful; see the notes after them.", "structure": {"cell": {"a": 5.418, "b": 10.688, "c": 3.987}, "sites": [["Fe", "4g", 0.1925, 0.1386, 0], ["Pt", "2b", 0, 0, 0.5], ["Pt", "4g", 0.2013, 0.3926, 0], ["Pt", "4h", 0.0565, 0.7394, 0.5], ["Al", "2d", 0, 0.5, 0.5]], "relaxed_in": "r²SCAN", "starting_structure": "a calculated one from the Alexandria database"}, "values": {"sites": {"Fe": {"Vzz_1e21_V_per_m2": 5.19, "asymmetry": 0.46}, "Pt1": {"Vzz_1e21_V_per_m2": 16.0, "asymmetry": 0.0, "Vzz_axis": "at 49° to its shortest bond (to Fe)"}, "Pt2": {"Vzz_1e21_V_per_m2": 7.7, "asymmetry": 0.09, "Vzz_axis": "at 52° to its shortest bond (to Al)"}, "Pt3": {"Vzz_1e21_V_per_m2": -7.58, "asymmetry": 0.04, "Vzz_axis": "at 64° to its shortest bond (to Al)"}, "Al": {"Vzz_1e21_V_per_m2": 1.9, "asymmetry": 0.1, "isotope": "27Al", "quadrupole_coupling_size_MHz": 6.72, "highest_NQR_line_MHz": 2.01}}}, "ground_state": {"method": "r²SCAN", "program": "dft", "energy_above_hull_meV_per_atom": 10, "magnetic_order": "antiferromagnetic"}, "notes_on_the_results": {"notes": ["By Löwdin's projections in the DFT code, Pt1's d orbitals hold 9.08 electrons, and dxy + dx²−y² − (dxz + dyz)/2 − dz² is −0.02, with z along the axis of Vzz; Pt2's d orbitals hold 9.08 electrons, and dxy + dx²−y² − (dxz + dyz)/2 − dz² is −0.02, with z along the axis of Vzz; Pt3's d orbitals hold 9.07 electrons, and dxy + dx²−y² − (dxz + dyz)/2 − dz² is +0.04, with z along the axis of Vzz. These counts move charge from anions to cations, so they compare only between sites with like neighbours, and to about 0.03 electron. A positive imbalance makes Vzz more positive, but uneven p orbitals, which aren't counted, often outweigh it.", "The gradient at Pt1, Pt2 and Pt3 is what is left of large parts that cancel.", "At Fe and Al, a coarser mesh of k-points may change the gradient by up to a quarter, or by 0.04 × 10²¹ V/m² where it is small.", "We haven't compared a gradient at Pt1, Pt2 and Pt3 with measurement, so the known error doesn't cover it."]}, "run_times": {"this_property": ["r²SCAN single point with electric field gradients (32 atoms, 240 k-points, spin-polarised): 1.9 min on 16 vCPUs (Intel Xeon).", "r²SCAN single point with electric field gradients on a coarser k-mesh as a check (32 atoms, 108 k-points, spin-polarised): 2.5 min on 16 vCPUs (Intel Xeon).", "r²SCAN single point (32 atoms, 240 k-points, spin-polarised): 3.3 min on 16 vCPUs (Intel Xeon).", "Together these used 2.0 vCPU-hours."]}}